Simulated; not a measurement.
{"formula": "K2FeNp3O12", "space_group": "P-1", "property": "orbital make-up of the electronic states", "method": {"name": "r²SCAN+U (U = 2.5 eV on Fe and 1 eV on Np), with Löwdin's projections of the states", "program": "dft", "known_error": "We haven't tested it with a U on an f shell, and without a U another choice of orbitals often changes a share by 10 to 60% of itself, and typically moves a centre by 0.1 eV, or by 0.3 for an early metal's d and 0.7 for a metal's p."}, "notes": ["The DFT code projects the states on free atoms' orbitals, made orthogonal by Löwdin's method, and our own script averages over energy, so counts and shares are approximate.", "A shell's centre is the mean energy of the middle 80% of its filled states, over all its element's atoms, and its marks are the means around their 10% and 90% points. Its count includes its share of the bonds, so a formally empty shell has one too.", "What a shell has below the lowest energy that is counted, as in the 2s bands of N, O and F, is left out, so its count can be short.", "Energies are from the valence-band top, and states are counted down to −12 eV, or −17 for K 3p. A shell may have gaps between its marks, so its centre is a mean and needn't be a level. Weight in a distant band can pull a mark far out, and the centre too.", "The U lowers the filled states of the shell that it acts on and raises the empty ones, so these figures depend on its size.", "In reality the 5f states of Np are much changed by spin–orbit coupling and by correlation, which are left out, so their figures are only a rough guide.", "The shares of the highest filled and the lowest empty state are means over any states that are degenerate with them. Those within 0.3 eV can differ, since a flatter band nearby can outweigh that state.", "The rest of the states lies in shells that aren't named, such as most elements' outer s, or in no orbital, as between the atoms. Most metals' empty p shells aren't projected on, so their neighbours' counts and shares take in part of that weight.", "The d shell of Np is wide enough to take in part of the neighbours' states, so its weight in the filled states can be too high.", "The remaining notes are on the crystal's structure and ground state.", "The ground state's moments on neptunium are the spins alone, without the orbital moments that spin–orbit coupling brings. The real moments on neptunium, and their order, may be quite different, or they may vanish.", "In our tests on oxides, the gap in r²SCAN with a U missed measured ones by 0.5 eV on average, and was about as often too wide as too narrow.", "With spin–orbit coupling a gap in r²SCAN+U is usually too narrow, so it needn't be nearer the real one than the gap without.", "r²SCAN+U can choose the wrong magnetic order, or give one to a crystal that really has none.", "With a U, an order of the d orbitals can distort a crystal far more than it really does."], "caution": "The crystal's structure or ground state is in some doubt; see the notes after the results.", "structure": {"cell": {"a": 7.402, "b": 7.444, "c": 7.447, "alpha": 64.08, "beta": 63.79, "gamma": 64.19}, "sites": [["K", "2i", 0.4876, 0.6866, 0.6861], ["Fe", "1a", 0, 0, 0], ["Np", "1b", 0, 0, 0.5], ["Np", "1c", 0, 0.5, 0], ["Np", "1d", 0.5, 0, 0], ["O", "2i", 0.0585, 0.0532, 0.6966], ["O", "2i", 0.0682, 0.6904, 0.0497], ["O", "2i", 0.0753, 0.6548, 0.7038], ["O", "2i", 0.3039, 0.9481, 0.935], ["O", "2i", 0.3099, 0.9363, 0.3397], ["O", "2i", 0.3341, 0.3103, 0.9481]], "relaxed_in": "r²SCAN+U (U = 2.5 eV on Fe and 1 eV on Np)", "starting_structure": "a calculated one from the Alexandria database"}, "values": {"filled_shells": {"K 3p": {"electrons_per_atom": 6.0, "centre_eV": -12.39, "lower_mark_eV": -12.4, "upper_mark_eV": -12.3}, "Fe 3d": {"electrons_per_atom": 5.5, "centre_eV": -5.79, "lower_mark_eV": -6.7, "upper_mark_eV": -1.9}, "Np 6d": {"electrons_per_atom": 1.6, "centre_eV": -3.35, "lower_mark_eV": -4.5, "upper_mark_eV": -1.9}, "Np 5f": {"electrons_per_atom": 3.5, "centre_eV": -1.7, "lower_mark_eV": -3.3, "upper_mark_eV": -0.2}, "O 2p": {"electrons_per_atom": 4.6, "centre_eV": -2.33, "lower_mark_eV": -4.2, "upper_mark_eV": -0.6}}, "shares_within_0.3_eV_of_the_valence_band_top_percent": {"Np 5f": 54, "O 2p": 40, "Fe 3d": 2, "the rest": 4}, "shares_within_0.3_eV_of_the_conduction_band_bottom_percent": {"Np 5f": 99}, "shares_of_the_highest_filled_state_percent": {"O 2p": 72, "Np 5f": 18, "the rest": 11}, "shares_of_the_lowest_empty_state_percent": {"Np 5f": 99}, "other_spins_edge_below_the_valence_band_top_eV": 0.08, "other_spins_edge_above_the_conduction_band_bottom_eV": 0.03, "top_and_bottom_have_opposite_spins": true}, "ground_state": {"method": "r²SCAN+U", "program": "dft", "energy_above_hull_meV_per_atom": 83, "magnetic_order": "ferromagnetic"}, "notes_on_the_results": {"notes": ["The highest energy at which K 3p holds most of the states is −12.29 eV, and the next band begins 5.25 eV above that.", "The remaining notes are on the crystal's structure and ground state.", "The crystal's relaxation began in space group R-3m with 18 atoms in the primitive cell, and didn't keep that symmetry.", "The electrons with a U may settle in several states, and this is the lowest that a search found in this cell."]}, "run_times": {"this_property": ["r²SCAN+U single point with density of states (18 atoms, 4×4×4 k-mesh, 9×9×9 k-mesh for the density of states, spin-polarised): 2.1 min on 16 vCPUs (AMD EPYC)."]}}